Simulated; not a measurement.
{"step": "Al(C2H5)3F* → Al(C2H5)2F* + C2H5*", "face": "Al₃Ti(110)", "about": "Part of a network of reactions for the thermal atomic layer deposition of Al3Ti on itself. The slab was cut from the crystal at rev-vdW-DF2's lattice (a = 3.833, c = 8.610 Å), and is 8.1 Å thick, with its lowest 57% of atoms held and Al outermost. In rev-vdW-DF2 it had the lowest surface energy of 23 endings of 9 low-index faces that aren't polar, each in its smallest cell, at chemical potentials midway between those of the film's equilibria with its two neighbouring solids. In rev-vdW-DF2's tests of this slab with Cl, CO and an adatom, a finer k-mesh than the energies' moved an energy of adsorption by up to 0.03 eV (1.9%), a wider cell (where the site was the same) by 0.007 eV (0.5%), and more held layers by 0.07 eV (4.5%), where the percentages are of those energies' mean size.", "method": "Plane-wave PAW DFT in our DFT code. rev-vdW-DF2 made the structures and vibrations, from starts that learned potentials proposed, and r²SCAN+rVV10, optB88-vdW and RPBE are single points on those structures. optB88-vdW is close kin to rev-vdW-DF2, so their agreement shows little, and RPBE has no dispersion, so it binds large fragments too weakly. A star marks what is adsorbed. Each fragment is alone in its cell on a clean face, where a film that grows is crowded and rough. Energies are electronic, with no zero-point energy unless they say so. The slab is Al66Ti18, with its lowest 48 atoms held, in a cell of 1.40 nm² by 27.5 Å, with a dipole correction. Its k-mesh is 2×2 shifted for structures and 3×3 shifted for energies, which are extrapolated from a Gaussian smearing of 0.2 eV. Each energy had a search for lower electronic states. rev-vdW-DF2's also tested for a magnet, and the other methods have spin only where it found one. Wavenumbers are with the slab held still, so by the reduced mass the stretch of a bond to one of its atoms is too low, by up to about half where that atom is much the lighter. Reactants and products are each at their lowest found, and apart, from runs that aren't among those timed here. Atoms count as bonded within 1.22 times the sum of their covalent radii plus 0.1 Å, and hollows of different stacking aren't told apart.", "search": "The learned potential PET-MAD began 18 scans and 40 guesses with the bonds half made, and refined the lowest, which it also tried at 24 other places. Another learned potential climbed from 32 copies of the lowest tops. DFT tried 3 of the lowest paths, and a lower one may exist. Moves between sites and conformers are taken to be faster than the step. One calculator jumped between all these structures, which is the likely cause of any warning on its trajectory's energy.", "known_errors": ["Against 15 barriers of small molecules on Ru, Rh, Ir and NiAl, derived from measurements (three are those of functionals that match molecular beams, one of them RPBE), the mean absolute error was 0.41 eV (46% of the mean size) in rev-vdW-DF2, 0.50 (55%) in r²SCAN+rVV10, 0.35 (39%) in optB88-vdW and 0.16 (18%) in RPBE. On average rev-vdW-DF2 put the 7 from the gas 0.56 eV (77%) too low, the 5 splittings on the surface 0.29 eV (31%) too low and the 3 recombinations 0.28 eV (22%) too high. In rev-vdW-DF2, 29 differences between them of over 0.2 eV (0.87 on average) were 58% off, and 86% had the right sign. So rev-vdW-DF2 missed our pass mark (0.2 eV and 25%, with differences under 50% off and 85% right in sign). RPBE met it. Trends between faces are barely tested. No measured case had a halogen, a precursor or a large ligand, or was on Mo or a silicide.", "In all 26 whole reactions that were checked against tabulated enthalpies (of metal halides, carbonyls and RuO₄), all four methods put the way from the gaseous precursor to the film too far uphill, by a mean 1.6 to 1.9 eV a molecule (47% to 57% of the mean size). Their spread doesn't show this error, and how it's shared among the steps is unknown.", "A random 162 steps were searched again on PET-MAD alone, about three times as hard and from another seed. In rev-vdW-DF2 its top was over 0.1 eV lower (about 14% of a typical barrier) in 24, and that much higher in 11. Only 10 of the lower ones were converged saddles that lead to the products, and those were at most 0.5 eV lower.", "As a test of the program alone, VASP made r²SCAN+rVV10 single points on the same structures for 1099 steps of smaller fragments without spin. Its barriers differed from our DFT code's by a mean 0.004 eV (0.6% of their mean size), and by at most 0.03."], "outcome": "The top is a saddle that was converged on DFT's forces, with a negative curvature along its mode. DFT relaxations from its two sides gave the structures before and after it. Those could stop at 0.05 eV/Å, so either may be a shelf and no true minimum.", "top_above_the_reactants_eV": {"rev-vdW-DF2": 0.38, "r²SCAN+rVV10": 0.39, "optB88-vdW": 0.41, "RPBE": 0.64, "range": "0.26 eV, 57% of their mean size (0.03 eV without RPBE)"}, "reaction_energy_eV": {"rev-vdW-DF2": -0.22, "r²SCAN+rVV10": -0.22, "optB88-vdW": -0.11, "RPBE": -0.12, "range": "0.11 eV, 66% of their mean size (0.11 eV without RPBE)", "signs": "agree"}, "rates": {"about": "By transition-state theory, at kT/h over the highest in free energy of the top and the two sides, with no tunnelling, diffusion or count of equivalent paths. Where two fragments meet, a constant is per site, and is to be multiplied by both coverages. The adsorbate's atoms vibrate harmonically on a rigid slab, with imaginary modes and those under 50 cm⁻¹ raised to that, which understates the entropy of what is loosely bound.", "°C": [200, 300, 400], "forward": {"rev-vdW-DF2_zero_point_change_to_the_top_eV": 0.02, "rev-vdW-DF2_prefactor_over_the_top_at_300_°C_per_s": "6.6e+11", "log10_rate_constant_per_s": {"rev-vdW-DF2": [7.6, 8.4, 8.9], "r²SCAN+rVV10": [7.5, 8.3, 8.8], "optB88-vdW": [7.3, 8.1, 8.6], "RPBE": [4.8, 6.0, 6.9], "range": [2.8, 2.4, 2.0], "range_without_RPBE": [0.3, 0.3, 0.3]}}, "backward": {"rev-vdW-DF2_zero_point_change_to_the_top_eV": 0.02, "rev-vdW-DF2_prefactor_over_the_top_at_300_°C_per_s": "5.5e+11", "log10_rate_constant_per_s": {"rev-vdW-DF2": [5.3, 6.4, 7.2], "r²SCAN+rVV10": [5.2, 6.3, 7.1], "optB88-vdW": [6.0, 7.0, 7.7], "RPBE": [3.5, 4.9, 5.9], "range": [2.5, 2.1, 1.8], "range_without_RPBE": [0.8, 0.7, 0.6]}}}, "in_rev-vdW-DF2": {"apart": {"Al(C2H5)3F*": "F to 1 Al", "Al(C2H5)2F*": "Al to 2 Al and 1 Ti; F to 1 Al", "C2H5*": "C to 1 Al"}, "along_the_path": {"before": {"eV_against_the_top_on_the_structures_mesh": 0.0, "parting_Al1–C2_Å": 2.3, "bonded": "C to 1 Al; F to 1 Al"}, "top": {"eV_against_the_top_on_the_structures_mesh": 0.0, "parting_Al1–C2_Å": 2.45, "bonded": "Al to 1 Al; C to 1 Al; F to 1 Al"}, "after": {"eV_against_the_top_on_the_structures_mesh": -0.2, "parting_Al1–C2_Å": 4.06, "bonded": "Al to 2 Al; C to 1 Al; F to 1 Al"}}, "at_the_top": {"bonds_to_the_slab_Å": {"Al1–Al(s)": [3.14], "C2–Al(s)": [2.14], "F23–Al(s)": [1.86]}, "own_bonds_Å": {"Al1–C2": 2.45, "C2–C5": 1.53, "Al1–C9": 1.97, "C9–C12": 1.53, "Al1–C16": 1.98, "C16–C19": 1.53, "Al1–F23": 1.85}, "bader_charge_e": -1.04, "bader_charges_e": {"Al1": 2.26, "C2": -0.78, "C5": 0.02, "C9": -0.64, "C12": 0.03, "C16": -0.65, "C19": 0.03, "F23": -0.98}, "work_function_eV": {"clean": 4.3, "with_it": 4.19}, "largest_move_of_a_slab_atom_Å": 0.32, "wavenumbers_cm-1": "28i 43 51 53 71 79 86 99 114 119 152 170 192 195 233 238 243 252 287 315 350 449 536 537 582 597 639 876 902 911 931 943 944 982 996 1008 1160 1175 1184 1187 1215 1222 1352 1353 1358 1393 1397 1399 1428 1434 1435 1443 1447 1449 2839 2872 2879 2884 2896 2900 2921 2923 2939 2952 2957 2958 2959 2979 3003", "structure_Å": "Al1 0.00 0.00 2.79; C2 -0.10 2.41 2.38; H3 0.64 3.18 2.05; H4 0.47 1.99 3.24; C5 -1.35 3.13 2.90; H6 -1.16 3.63 3.86; H7 -2.19 2.43 3.06; H8 -1.69 3.89 2.18; C9 -1.60 -0.07 3.95; H10 -1.35 -0.90 4.64; H11 -1.65 0.83 4.59; C12 -2.97 -0.35 3.33; H13 -2.96 -1.29 2.74; H14 -3.77 -0.46 4.08; H15 -3.29 0.44 2.63; C16 1.79 -0.19 3.61; H17 1.62 0.11 4.67; H18 1.99 -1.27 3.65; C19 3.04 0.54 3.10; H20 3.91 0.39 3.75; H21 3.33 0.18 2.10; H22 2.88 1.63 3.02; F23 -0.25 -1.59 1.88; Al(s) -0.14 1.91 0.30; Al(s) -0.15 -2.22 0.13"}}, "run_times": ["a search for a fragment's poses with the learned potential PET-MAD (107 atoms): 1,175 s on 16 vCPUs (Intel Xeon).", "a search for a step's saddles with the learned potential PET-MAD (107 atoms): 1,567 s on 16 vCPUs (AMD EPYC).", "rev-vdW-DF2 search for a saddle and its ends in our DFT code, with the learned potential PET-MAD choosing the steps (107 atoms): 788 s on 16 vCPUs (AMD EPYC).", "rev-vdW-DF2 relaxation of a slab in our DFT code (84 atoms): 22 s on 16 vCPUs (AMD EPYC).", "rev-vdW-DF2 single point on a slab in our DFT code, with a search for lower electronic states, 3 runs (84 to 107 atoms): 15 to 263 s each on 16 vCPUs (AMD EPYC).", "r²SCAN+rVV10 single point on a slab in our DFT code, with a search for lower electronic states, 2 runs (84 to 107 atoms): 85 to 185 s each on 16 vCPUs (AMD EPYC, Intel Xeon).", "optB88-vdW single point on a slab in our DFT code, with a search for lower electronic states, 2 runs (84 to 107 atoms): 29 to 46 s each on 16 vCPUs (AMD EPYC).", "RPBE single point on a slab in our DFT code, with a search for lower electronic states, 2 runs (84 to 107 atoms): 21 to 54 s each on 16 vCPUs (AMD EPYC, Intel Xeon).", "searches for saddles and their ends with a learned potential, and not DFT (107 atoms): 24 s on one shared H100.", "rev-vdW-DF2 force constants of an adsorbate by finite differences in our DFT code, 4 runs (107 atoms): 590 to 1,986 s each on 16 vCPUs (AMD EPYC, Intel Xeon)."]}